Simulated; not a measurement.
{"formula": "RbV2AsO8", "space_group": "P-3", "property": "refractive index and optical absorption", "method": {"name": "r²SCAN by independent particles, moved to HSE06's gap, without excitons, local fields, phonons or spin–orbit coupling", "program": "dft", "known_error": "In our tests on 54 crystals with direct gaps over 1.2 eV, it missed the refractive index measured below the gap by 3% on average, while Abbe numbers were about a quarter too high, and absorption near the edge was often only half the measured."}, "notes": ["The onsets share the error of HSE06's gap. In our tests on 35 oxides of early transition metals to which it gave over 4 eV, HSE06's gap was always wider than the measured one, mostly an edge of absorption, by 1.0 eV on average.", "Coordinates of k are in the reciprocal axes of the conventional cell.", "The remaining notes are on the crystal's structure and ground state.", "In a chromate or an alkali metal's vanadate, the gap in r²SCAN can be too wide, as four were by 15 to 23% in our tests."], "values": {"refractive_index_at_long_wavelengths": 1.91, "electronic_permittivity": 3.63, "refractive_index_at_589_nm": 1.96, "refractive_index_at_589_nm_by_polarisation": {"across c": 1.93, "along c": 2.01}, "birefringence_at_long_wavelengths": 0.076, "birefringence_at_589_nm": 0.078, "abbe_number": 24, "onset_of_direct_absorption_at_1_per_μm_eV": 4.3, "onset_above_band_gap_eV": 0.09, "onset_of_direct_absorption_at_10_per_μm_eV": 4.98, "direct_absorption_at_589_nm_per_μm": 0, "efficiency_of_an_ideal_solar_cell_0.5_μm_thick_by_direct_absorption_percent": 0.0}, "structure": {"cell": {"a": 5.12, "c": 7.9}, "sites": [["Rb", "1a", 0, 0, 0], ["V", "2d", "1/3", "2/3", 0.301], ["As", "1b", 0, 0, 0.5], ["O", "2d", "1/3", "2/3", 0.097], ["O", "6g", 0.0502, 0.308, 0.364]], "relaxed_in": "r²SCAN", "starting_structure": "a calculated one from the Alexandria database"}, "ground_state": {"method": "r²SCAN", "program": "dft", "energy_above_hull_meV_per_atom": 11, "magnetic_order": "none"}, "notes_on_the_results": {"notes": ["Every transition is moved up by 1.20 eV, which makes the least direct gap 4.30 eV, as in HSE06. The band gap in HSE06 is 4.21 eV, and without phonons nothing is absorbed between the two.", "The transition across r²SCAN's least direct gap, at a point near k = (0.63, −0.25, 0.17), is weak: its Kane energy 2|p|²/m is 0.16 eV, as a mean over polarisations (0.24 across c and 0.01 along c). No transition at that point up to 3.0 eV higher has a mean Kane energy of 1 eV.", "Some polarisation reaches 1 per μm at 4.30 eV, and at 4.47 eV all of them do, a spread of 0.17 eV. By axis, it is first reached at 4.30 eV across c and 4.47 eV along c.", "Up to 11 eV, the mean ε₂, smoothed by 0.1 eV, has 8 peaks, of which the lowest in energy and the most prominent are 0.74 at 4.5 eV, 5.5 at 7.2 eV, 4.5 at 9.1 eV and 4.2 at 10.0 eV."]}, "run_times": {"this_property": ["HSE06 single point with band energies (12 atoms, 36 k-points, bands at 4 k-points): 15 s on 16 vCPUs (Intel Xeon).", "r²SCAN single point with independent-particle optics (12 atoms, 150 k-points, 75-point k-mesh for the optics, 98 bands, k·p interpolation between the k-points): 47 s on 4 vCPUs (Intel Xeon).", "r²SCAN single point with independent-particle optics (12 atoms, 150 k-points, 1 k-point for the optics, 30 empty bands): 23 s on 4 vCPUs (Intel Xeon).", "Together these used 8.7 vCPU-minutes."]}}